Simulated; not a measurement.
{"material": "amorphous SiO₂/largely crystalline HfO₂ with an oxide layer of 75% Na and 25% Li", "family": "dipole layers between amorphous silica and largely crystalline hafnia", "design": {"dopant": "Li", "codopant": "Na", "share": 75}, "added_cations_1e14_per_cm2": {"Li": 1.81, "Na": 5.44}, "method": "Learned potentials made this structure. NEP89 quenched the two films, and PET-MAD relaxed them, and then, with every mass set to 25 u, melted the middle of the stack at 5000 K, held it at 3200 K for 4.5 ps, cooled it to 1400 K in 9 ps and then to 100 K, and relaxed it. r²SCAN at 500 eV (PAW, Γ point, dipole correction) then relaxed it for up to 12 steps, towards 0.12 eV/Å. Atoms tagged 0 stayed where the potentials put them, and those tagged 2 moved as one body. The undoped stacks' and crystalline oxides' values were calculated beforehand in the DFT code, with the same PAW files. A threshold shift is the vacuum step of a blank, which is the same stack with a layer of HfO₂, less this stack's.", "check_against_measurements": "This method missed its check: for six elements, differences between mean shifts were 0.32 V off, where 0.25 was allowed and predicting no change gives 0.44. That supports a large change's direction, and not its size. The other quantities are unchecked. No measured shift was compared for Li. No measured shift was compared for Na.", "limits": "There is no silicon channel, gate metal or fixed charge, and the layer was put at the interface by hand. The potentials have no explicit long-range electrostatics. PET-MAD's energies favour large dipoles more than r²SCAN's do, so it probably exaggerates differences between layers. The slab's free faces can set its gap. The melt's height is fixed by an assumed volume for each oxide, which the added thickness mostly repeats.", "note": "This is one small glass. Its step scatters from glass to glass by 0.6 to 1.2 V, depending on the layer, so only the mean of many is a prediction. A state's shares are as the DFT code divides it among the atoms, and another division would give other shares.", "zero_of_the_shifts": "The blank only adds HfO₂ to HfO₂, which should shift nothing, yet its vacuum step lies 0.26 ± 0.05 V from that of the stack with no layer, for an unknown cause. So the zero of these shifts is unsure by about that much, and those from the blank were mostly more negative than the measured ones.", "threshold_shift_of_all_cells_V": {"mean": -1.454, "standard_error": 0.088, "cells": 125, "mean_from_the_stack_with_no_layer": -1.189}, "r2SCAN": {"vacuum_step_hafnia_less_silica_eV": 0.48, "slab_gap_eV": 3.665, "highest_filled_state_shares": {"O": 0.95, "Si": 0.0, "Hf": 0.05, "Li": 0.0, "Na": 0.0}, "lowest_empty_state_shares": {"O": 0.68, "Si": 0.23, "Hf": 0.04, "Li": 0.01, "Na": 0.04}, "threshold_shift_V": -2.12, "largest_force_left_eV_per_angstrom": 0.12, "dopants": {"Li": {"effective_coordination_number": 3.06, "oxygen_bond_angstrom": 1.902, "share_of_its_oxygens_on_Si": 0.5, "share_of_its_oxygens_on_Hf": 0.67}, "Na": {"effective_coordination_number": 4.8, "oxygen_bond_angstrom": 2.379, "share_of_its_oxygens_on_Si": 0.42, "share_of_its_oxygens_on_Hf": 0.69}}, "Si_O_Si_bridges": 43, "oxygens_on_one_Si": 10, "O_O_bonds": 0}, "HSE06_on_that_structure": {"vacuum_step_hafnia_less_silica_eV": 0.45, "slab_gap_eV": 4.639}, "structure_from_the_learned_potentials": {"cell_angstrom": [10.5, 10.5, 28.0], "elements": "O O Si O Si O Si O O O O Si O Si O O Si O O O O O O Si O O O O Si O O O Si Si Si O O Si O O Si O Si O O Si Si O O Si O Si Si O Si Si O O O O O O O O O O O Si O O Si Si O O Hf Hf O O O Hf Hf O O O O Hf Hf O Hf O Hf Hf O O O O O O O Hf Hf O O O O O O O O O Hf Hf O O O Hf Hf O O Hf O Hf O O O O Hf O Hf Hf O Hf Hf O O O O O Hf O Hf O O O Li O O Na Li Na Na Na Na O Na O", "tags": "000011001110110101010000001100001000010110110011101011110100011001001010111221221112122122212111212211112111122112121222212221112221122212121221111111111111", "positions_angstrom": [[2.664, 7.051, 7.509], [5.564, 3.476, 7.98], [6.219, 0.589, 7.01], [2.446, 10.055, 8.92], [4.889, 3.946, 11.845], [7.981, 9.627, 10.292], [6.163, 3.412, 6.479], [1.375, 8.033, 5.476], [4.91, 7.31, 12.282], [6.546, 7.073, 9.96], [10.047, 8.618, 11.967], [8.824, 4.387, 7.298], [4.007, 4.594, 13.069], [6.003, 1.224, 12.116], [7.292, 1.156, 8.122], [1.694, 2.781, 12.559], [5.41, 6.345, 5.986], [4.048, 6.904, 9.949], [6.736, 7.254, 5.677], [0.377, 10.241, 10.182], [0.376, 8.959, 7.727], [8.032, 5.595, 7.977], [9.531, 3.603, 8.538], [0.558, 3.048, 8.56], [3.46, 4.846, 8.558], [6.916, 9.828, 6.275], [5.749, 2.785, 12.506], [6.109, 0.948, 10.49], [0.179, 8.973, 6.129], [4.008, 6.889, 5.292], [3.392, 2.081, 8.58], [5.607, 4.732, 5.662], [0.574, 3.471, 11.614], [7.649, 8.38, 6.468], [3.836, 6.4, 8.436], [9.908, 4.815, 6.157], [5.872, 1.86, 6.013], [0.47, 9.957, 11.787], [5.21, 6.528, 7.585], [1.357, 7.815, 9.963], [7.678, 8.085, 14.212], [7.77, 8.082, 8.078], [5.357, 6.64, 10.921], [8.947, 7.128, 10.237], [9.162, 8.438, 5.83], [3.307, 0.58, 7.958], [7.842, 6.833, 9.042], [10.088, 0.65, 12.486], [0.782, 5.053, 11.946], [0.934, 4.253, 6.051], [9.555, 3.092, 12.107], [4.21, 3.451, 8.844], [7.506, 0.618, 9.701], [7.56, 1.122, 12.658], [1.104, 9.144, 9.167], [8.914, 1.609, 11.904], [0.987, 2.714, 5.43], [4.194, 3.324, 10.504], [1.383, 4.032, 7.581], [1.86, 5.415, 5.418], [4.829, 0.07, 7.706], [0.991, 3.014, 10.102], [8.659, 1.575, 10.306], [2.594, 0.757, 6.503], [7.766, 3.491, 6.498], [6.483, 7.076, 14.702], [0.278, 0.039, 5.622], [2.464, 6.873, 5.889], [5.805, 5.115, 11.241], [0.528, 1.597, 7.811], [8.577, 8.427, 11.262], [1.073, 1.298, 6.282], [2.432, 6.493, 14.048], [7.643, 3.765, 18.504], [9.943, 7.173, 16.486], [2.434, 8.736, 22.287], [0.963, 8.739, 20.894], [2.642, 3.136, 17.682], [8.934, 8.747, 20.687], [2.435, 1.734, 22.287], [8.756, 9.077, 18.666], [4.733, 0.408, 12.627], [1.205, 8.034, 16.655], [1.288, 10.487, 22.708], [7.924, 6.72, 17.443], [2.434, 5.232, 22.285], [10.351, 3.485, 21.172], [2.39, 0.113, 18.122], [7.688, 5.237, 22.272], [3.732, 6.985, 22.657], [5.097, 6.986, 21.182], [3.425, 10.315, 14.159], [3.731, 10.485, 22.662], [6.42, 1.909, 16.763], [9.1, 7.45, 14.697], [7.469, 0.009, 18.164], [8.934, 1.736, 20.689], [7.323, 9.557, 14.827], [0.966, 5.235, 20.889], [5.095, 10.486, 21.184], [8.997, 5.148, 18.604], [9.435, 9.131, 16.813], [5.081, 0.402, 18.978], [3.889, 8.509, 14.591], [3.68, 8.74, 20.701], [10.414, 3.698, 18.989], [4.681, 5.705, 16.026], [5.054, 3.108, 19.025], [5.123, 6.805, 18.93], [6.21, 8.737, 20.888], [5.098, 3.485, 21.181], [0.758, 3.35, 17.125], [9.881, 7.111, 18.925], [6.212, 1.734, 20.895], [1.724, 10.341, 15.177], [10.353, 6.986, 21.17], [6.294, 10.417, 16.311], [8.985, 6.989, 22.64], [6.542, 10.484, 22.706], [7.687, 8.738, 22.273], [8.938, 5.238, 20.686], [1.997, 4.65, 13.607], [1.287, 3.486, 22.708], [8.983, 10.489, 22.65], [3.684, 1.733, 20.701], [10.268, 10.245, 19.003], [0.806, 10.162, 17.022], [1.367, 3.787, 15.191], [7.689, 1.735, 22.277], [10.349, 10.489, 21.174], [3.732, 3.482, 22.657], [5.937, 6.847, 17.175], [6.785, 1.998, 18.666], [6.212, 5.237, 20.887], [6.543, 3.49, 22.702], [1.29, 6.984, 22.703], [4.561, 0.638, 15.51], [8.982, 3.488, 22.643], [4.522, 6.684, 14.219], [3.684, 5.232, 20.701], [3.531, 1.612, 18.703], [0.966, 1.737, 20.892], [6.544, 6.988, 22.701], [10.128, 5.143, 16.851], [2.071, 8.042, 15.078], [1.958, 9.958, 12.385], [5.53, 8.721, 16.968], [2.834, 7.994, 11.606], [0.274, 6.678, 10.882], [3.754, 8.8, 18.468], [0.532, 1.642, 14.378], [2.831, 1.274, 10.994], [4.821, 3.25, 15.96], [7.631, 8.139, 12.534], [3.676, 5.044, 18.505], [0.137, 1.569, 16.661]]}, "structure_after_r2SCAN": {"cell_angstrom": [10.5, 10.5, 28.0], "elements": "O O Si O Si O Si O O O O Si O Si O O Si O O O O O O Si O O O O Si O O O Si Si Si O O Si O O Si O Si O O Si Si O O Si O Si Si O Si Si O O O O O O O O O O O Si O O Si Si O O Hf Hf O O O Hf Hf O O O O Hf Hf O Hf O Hf Hf O O O O O O O Hf Hf O O O O O O O O O Hf Hf O O O Hf Hf O O Hf O Hf O O O O Hf O Hf Hf O Hf Hf O O O O O Hf O Hf O O O Li O O Na Li Na Na Na Na O Na O", "tags": "000011001110110101010000001100001000010110110011101011110100011001001010111221221112122122212111212211112111122112121222212221112221122212121221111111111111", "positions_angstrom": [[2.664, 7.051, 7.509], [5.564, 3.476, 7.98], [6.219, 0.589, 7.01], [2.446, 10.055, 8.92], [4.916, 4.03, 11.819], [8.0, 9.669, 10.228], [6.163, 3.412, 6.479], [1.375, 8.033, 5.476], [4.924, 7.434, 12.234], [6.522, 7.152, 9.913], [10.041, 8.672, 11.933], [8.824, 4.387, 7.298], [4.024, 4.662, 13.026], [6.023, 1.343, 12.077], [7.292, 1.156, 8.122], [1.72, 2.884, 12.53], [5.41, 6.345, 5.986], [4.024, 6.937, 9.933], [6.736, 7.254, 5.677], [0.345, 10.262, 10.138], [0.376, 8.959, 7.727], [8.032, 5.595, 7.977], [9.531, 3.603, 8.538], [0.558, 3.048, 8.56], [3.46, 4.846, 8.558], [6.916, 9.828, 6.275], [5.868, 2.922, 12.442], [6.128, 1.021, 10.462], [0.179, 8.973, 6.129], [4.008, 6.889, 5.292], [3.392, 2.081, 8.58], [5.607, 4.732, 5.662], [0.585, 3.524, 11.58], [7.649, 8.38, 6.468], [3.836, 6.4, 8.436], [9.908, 4.815, 6.157], [5.872, 1.86, 6.013], [0.467, 10.012, 11.748], [5.21, 6.528, 7.585], [1.353, 7.832, 9.955], [7.644, 8.309, 14.154], [7.77, 8.082, 8.078], [5.349, 6.729, 10.892], [8.92, 7.152, 10.244], [9.162, 8.438, 5.83], [3.307, 0.58, 7.958], [7.831, 6.841, 9.045], [10.101, 0.715, 12.437], [0.768, 5.119, 11.825], [0.934, 4.253, 6.051], [9.568, 3.15, 12.087], [4.21, 3.451, 8.844], [7.523, 0.659, 9.692], [7.573, 1.184, 12.617], [1.099, 9.16, 9.168], [8.924, 1.67, 11.871], [0.987, 2.714, 5.43], [4.215, 3.351, 10.5], [1.383, 4.032, 7.581], [1.86, 5.415, 5.418], [4.829, 0.07, 7.706], [1.007, 3.002, 10.09], [8.676, 1.627, 10.273], [2.594, 0.757, 6.503], [7.766, 3.491, 6.498], [6.439, 7.321, 14.661], [0.278, 0.039, 5.622], [2.464, 6.873, 5.889], [5.795, 5.202, 11.176], [0.528, 1.597, 7.811], [8.569, 8.491, 11.231], [1.073, 1.298, 6.282], [2.413, 6.721, 13.766], [7.584, 4.103, 18.297], [9.964, 7.475, 16.409], [2.4, 9.064, 22.112], [0.93, 9.067, 20.718], [2.573, 3.444, 17.528], [8.901, 9.075, 20.511], [2.402, 2.062, 22.111], [8.714, 9.371, 18.512], [4.691, 0.617, 12.568], [1.211, 8.358, 16.462], [1.255, 10.815, 22.532], [7.893, 7.054, 17.362], [2.401, 5.56, 22.109], [10.318, 3.813, 20.996], [2.343, 0.42, 17.978], [7.655, 5.565, 22.096], [3.699, 7.313, 22.481], [5.064, 7.314, 21.006], [3.397, 10.573, 14.127], [3.698, 10.813, 22.487], [6.474, 2.205, 16.58], [9.065, 7.69, 14.622], [7.45, 0.319, 18.032], [8.901, 2.064, 20.514], [7.291, 9.8, 14.708], [0.933, 5.563, 20.713], [5.062, 10.814, 21.008], [8.946, 5.458, 18.45], [9.404, 9.432, 16.664], [5.051, 0.732, 18.765], [3.81, 8.746, 14.539], [3.647, 9.068, 20.526], [10.361, 4.005, 18.834], [4.594, 5.982, 15.958], [5.017, 3.42, 18.814], [5.096, 7.124, 18.798], [6.176, 9.065, 20.712], [5.065, 3.813, 21.005], [0.693, 3.646, 16.991], [9.913, 7.429, 18.724], [6.179, 2.062, 20.719], [1.672, 10.692, 15.04], [10.32, 7.314, 20.994], [6.306, 10.7, 16.215], [8.952, 7.317, 22.464], [6.508, 10.812, 22.53], [7.654, 9.066, 22.097], [8.904, 5.566, 20.511], [2.014, 4.84, 13.472], [1.254, 3.814, 22.532], [8.95, 10.817, 22.474], [3.651, 2.061, 20.525], [10.223, 10.552, 18.835], [0.755, 10.48, 16.894], [1.317, 4.085, 15.058], [7.656, 2.063, 22.102], [10.316, 10.817, 20.999], [3.699, 3.81, 22.481], [5.916, 7.135, 17.066], [6.759, 2.322, 18.495], [6.179, 5.565, 20.711], [6.509, 3.818, 22.527], [1.257, 7.312, 22.527], [4.54, 0.892, 15.456], [8.949, 3.816, 22.467], [4.478, 6.948, 14.187], [3.65, 5.56, 20.525], [3.486, 1.926, 18.535], [0.932, 2.065, 20.716], [6.51, 7.316, 22.525], [10.088, 5.44, 16.702], [1.942, 8.287, 14.812], [1.962, 10.019, 12.308], [5.526, 9.001, 16.84], [2.798, 8.023, 11.633], [0.244, 6.74, 10.894], [3.728, 9.12, 18.297], [0.433, 1.929, 14.29], [2.857, 1.351, 11.026], [4.836, 3.563, 15.891], [7.586, 8.278, 12.476], [3.616, 5.363, 18.324], [0.054, 1.873, 16.523]]}, "run_times": ["melt and quench of 2 cells with the learned potential PET-MAD, 64 runs (156 atoms): 2,071 to 7,393 s each on 4 vCPUs (AMD EPYC, Intel Xeon).", "r²SCAN relaxation, 126 runs (156 atoms): 105 to 1,042 s each on 16 vCPUs (AMD EPYC, Intel Xeon).", "HSE06 single point, 4 runs (156 atoms): 309 to 415 s each on 16 vCPUs (AMD EPYC)."]}